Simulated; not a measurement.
{"material": "amorphous Ti₀.₆Ga₀.₄O₁.₁N₀.₄₇ on GaN", "family": "amorphous insulators on GaN and silicon carbide", "design": {"channel": "GaN", "host": "Ti", "guest": "Ga", "share": 0.4, "nitrogen": 0.3}, "what": "one cell of amorphous Ti₀.₆Ga₀.₄O₁.₁N₀.₄₇", "formula": "Ga18Ti27N22O48", "method": "Quenched from the melt with the learned potential PET-MAD, which also gave the vibrations, and relaxed with its cell in r²SCAN (our DFT code). The gap with vibrations is from one snapshot, so its difference from the gap at rest is noisy. A gap is at Γ. It passes over one filled level for every 20 anions, and up to as many empty ones that are spread over fewer than ten atoms. The optical permittivity is from r²SCAN in VASP.", "check_against_measurements": {"summary": "Barriers for holes were compared with 18 photoemission values from three groups, mostly of simple oxides on GaN. A change of insulator within one group's values was 0.63 eV off, against 1.03 eV for predicting no change, but among the metal oxides alone it was hardly better than predicting no change. Barriers for electrons failed the same check (1.6 eV off, no better than no change), and oxynitrides, the interface's own dipole and the other properties are unchecked.", "properties": {"barrier for holes": {"bar": "missed, with an error in a change of 0.63 eV, where 0.5 was allowed and predicting no change gives 1.03", "least_change_taken_as_resolved": "0.65 eV"}}, "failed": {"barrier for electrons": "an error in a change of 1.63 eV, against a bar of 0.50 and 1.60 for predicting no change"}}, "known_limit": "Against 12 measured cases on GaN and SiC, ten of this method's conduction edges were within about 0.8 eV, as often high as low. MgO's was about 3 eV too low, and that of an oxide of Al and Ti 1.5 eV too high. So a change in the barrier for electrons between insulators was no better than predicting none.", "caveats": ["By our own rule, a cell is partly crystallised if its cations' strongest Bragg peak is over half a perfect crystal's. Glassy ones have 0.15 to 0.4 of it, and some lie between.", "The hybrid's gaps of these glasses can miss those of real films by about 2 eV either way. Silica's is 9.9 eV against a measured 8.9 (Afanas'ev and Stesmans, 2000), and MgO's barriers on GaN are 2.3 eV for holes and 0.1 for electrons, against a measured 1.2 and 2.8 (Supardan and colleagues, 2019)."], "quench_ps": 15.3, "partly_crystallised": false, "density_g_cm3": 4.166, "optical_permittivity_zz": 5.45, "gap_ev": {"r2scan": 2.618, "hse06": 3.591, "dielectric_dependent_pbe0": 3.804, "dielectric_dependent_pbe0_with_vibrations": 3.661}, "cations": {"Ga": {"anions_around": 4.111, "median_bond_angstrom": 1.905}, "Ti": {"anions_around": 5.333, "median_bond_angstrom": 1.957}}, "largest_force_left_ev_angstrom": 0.034, "structure_from_learned_potential": {"lattice_angstrom": [[11.266, 0.0, 0.0], [0.0, 11.266, 0.0], [0.0, 0.0, 11.266]], "sites_fractional": [["Ga", 0.1777, 0.4825, 0.7948], ["O", 0.6138, 0.8236, 0.9956], ["O", 0.6636, 0.5901, 0.5611], ["O", 0.2965, 0.2018, 0.5074], ["N", 0.2021, 0.604, 0.494], ["O", 0.2432, 0.7746, 0.7098], ["Ga", 0.4478, 0.4077, 0.7969], ["Ga", 0.4658, 0.3856, 0.3383], ["N", 0.7734, 0.4842, 0.794], ["Ti", 0.5862, 0.7164, 0.4824], ["N", 0.2345, 0.1509, 0.0756], ["O", 0.5202, 0.0726, 0.5768], ["Ti", 0.2275, 0.2302, 0.66], ["Ti", 0.0118, 0.9893, 0.6353], ["O", 0.1091, 0.3327, 0.6123], ["O", 0.4002, 0.4103, 0.961], ["O", 0.807, 0.7082, 0.4499], ["Ti", 0.0113, 0.8071, 0.1867], ["O", 0.0656, 0.5543, 0.6847], ["O", 0.7625, 0.5103, 0.3077], ["Ti", 0.5843, 0.6669, 0.938], ["Ga", 0.6178, 0.2846, 0.559], ["N", 0.0748, 0.1451, 0.2968], ["O", 0.3008, 0.5873, 0.2521], ["Ga", 0.6214, 0.1316, 0.9824], ["Ti", 0.2055, 0.4613, 0.2392], ["O", 0.023, 0.4646, 0.2204], ["N", 0.4177, 0.9287, 0.1143], ["O", 0.9197, 0.9902, 0.7558], ["N", 0.5311, 0.0395, 0.3107], ["O", 0.6832, 0.9182, 0.6667], ["N", 0.7563, 0.0825, 0.3667], ["O", 0.8977, 0.3075, 0.716], ["O", 0.6088, 0.8772, 0.4449], ["Ti", 0.4494, 0.1187, 0.4319], ["Ti", 0.3014, 0.5782, 0.0102], ["O", 0.5369, 0.6799, 0.3284], ["N", 0.1342, 0.3654, 0.3743], ["O", 0.7734, 0.9392, 0.9125], ["Ga", 0.4377, 0.3439, 0.1038], ["Ga", 0.5371, 0.6028, 0.1832], ["O", 0.4205, 0.4965, 0.4436], ["Ti", 0.8698, 0.2579, 0.5672], ["N", 0.1441, 0.0752, 0.6978], ["N", 0.2713, 0.6094, 0.8545], ["N", 0.4444, 0.7106, 0.5585], ["Ti", 0.9466, 0.924, 0.9086], ["Ga", 0.3765, 0.0882, 0.1509], ["O", 0.5006, 0.1905, 0.0963], ["O", 0.9393, 0.9229, 0.307], ["Ga", 0.4993, 0.1289, 0.7386], ["Ti", 0.7325, 0.9007, 0.0849], ["Ti", 0.6576, 0.1529, 0.2661], ["Ti", 0.3496, 0.6387, 0.4193], ["O", 0.1558, 0.2493, 0.8603], ["Ga", 0.8478, 0.2711, 0.0444], ["N", 0.5119, 0.5648, 0.7928], ["O", 0.8964, 0.2606, 0.3924], ["Ti", 0.9193, 0.0715, 0.3869], ["Ti", 0.9299, 0.8046, 0.4332], ["Ga", 0.7172, 0.4466, 0.1629], ["O", 0.6601, 0.8369, 0.2129], ["Ti", 0.1974, 0.7841, 0.8779], ["O", 0.1369, 0.9126, 0.1694], ["O", 0.851, 0.444, 0.0585], ["O", 0.6648, 0.5979, 0.0692], ["O", 0.3217, 0.0907, 0.311], ["N", 0.5462, 0.4364, 0.1972], ["O", 0.052, 0.04, 0.959], ["N", 0.737, 0.2337, 0.9321], ["N", 0.5645, 0.2932, 0.7234], ["O", 0.9479, 0.4988, 0.4902], ["N", 0.3247, 0.3306, 0.2433], ["N", 0.5446, 0.0327, 0.87], ["O", 0.2321, 0.731, 0.0468], ["O", 0.7501, 0.3812, 0.5326], ["Ti", 0.9964, 0.3033, 0.2758], ["N", 0.4739, 0.7971, 0.8309], ["Ti", 0.4017, 0.6926, 0.7306], ["Ti", 0.2234, 0.2197, 0.3497], ["Ti", 0.6929, 0.9969, 0.526], ["O", 0.9784, 0.1247, 0.5395], ["O", 0.3417, 0.1577, 0.77], ["Ti", 0.1928, 0.0865, 0.8547], ["Ti", 0.0017, 0.5146, 0.0633], ["O", 0.8615, 0.9486, 0.5126], ["O", 0.7382, 0.1611, 0.5909], ["O", 0.7517, 0.2791, 0.1885], ["O", 0.4479, 0.6487, 0.0526], ["O", 0.2977, 0.3904, 0.7246], ["N", 0.0412, 0.8003, 0.8665], ["O", 0.0233, 0.7243, 0.3245], ["O", 0.9954, 0.6677, 0.0925], ["Ga", 0.2867, 0.8342, 0.1661], ["Ga", 0.7251, 0.3261, 0.8003], ["O", 0.0378, 0.4648, 0.8913], ["N", 0.0028, 0.2427, 0.0984], ["Ti", 0.0948, 0.0892, 0.1251], ["N", 0.5479, 0.2548, 0.4073], ["Ga", 0.4344, 0.9204, 0.9437], ["O", 0.3563, 0.8084, 0.3144], ["Ga", 0.1366, 0.7009, 0.612], ["Ga", 0.6656, 0.5802, 0.7238], ["Ti", 0.7932, 0.5321, 0.4562], ["Ga", 0.1521, 0.2966, 0.0152], ["N", 0.1848, 0.4573, 0.0659], ["O", 0.2701, 0.9383, 0.9011], ["O", 0.0378, 0.8239, 0.5668], ["O", 0.6976, 0.7189, 0.8148], ["Ga", 0.9318, 0.471, 0.7648], ["Ti", 0.6491, 0.8819, 0.8194], ["O", 0.8988, 0.8815, 0.0828], ["Ti", 0.5158, 0.8774, 0.2778], ["Ti", 0.1029, 0.4645, 0.5122], ["O", 0.6937, 0.0564, 0.1161]]}, "structure_after_r2scan": {"lattice_angstrom": [[11.53, -0.319, 0.264], [-0.319, 11.349, -0.134], [0.264, -0.134, 11.054]], "sites_fractional": [["Ga", 0.1682, 0.4618, 0.7861], ["O", 0.6049, 0.8479, 0.9755], ["O", 0.6791, 0.6148, 0.5516], ["O", 0.2868, 0.2035, 0.5119], ["N", 0.1903, 0.6014, 0.4909], ["O", 0.2417, 0.7632, 0.7155], ["Ga", 0.4563, 0.4109, 0.8022], ["Ga", 0.4624, 0.3902, 0.3387], ["N", 0.7693, 0.502, 0.7987], ["Ti", 0.5684, 0.7023, 0.4784], ["N", 0.2325, 0.1512, 0.0661], ["O", 0.5041, 0.0776, 0.5831], ["Ti", 0.2343, 0.2369, 0.6766], ["Ti", 0.018, 0.9941, 0.6261], ["O", 0.1259, 0.3586, 0.646], ["O", 0.4007, 0.4134, 0.9664], ["O", 0.8952, 0.6786, 0.4765], ["Ti", 0.0161, 0.8084, 0.1668], ["O", 0.0509, 0.5657, 0.6853], ["O", 0.7664, 0.5248, 0.3147], ["Ti", 0.5677, 0.6835, 0.9254], ["Ga", 0.6095, 0.2944, 0.5634], ["N", 0.0813, 0.1396, 0.2984], ["O", 0.298, 0.5858, 0.2502], ["Ga", 0.6212, 0.1345, 0.9838], ["Ti", 0.2057, 0.4579, 0.2417], ["O", 0.0257, 0.4564, 0.2317], ["N", 0.4124, 0.9344, 0.1193], ["O", 0.9322, 0.9367, 0.7442], ["N", 0.5346, 0.034, 0.3417], ["O", 0.6873, 0.9527, 0.6534], ["N", 0.7574, 0.0526, 0.3648], ["O", 0.88, 0.3198, 0.7136], ["O", 0.5979, 0.8608, 0.4483], ["Ti", 0.4385, 0.1302, 0.4386], ["Ti", 0.3014, 0.5714, 0.0074], ["O", 0.5202, 0.6816, 0.319], ["N", 0.1373, 0.3591, 0.3826], ["O", 0.7843, 0.9607, 0.9102], ["Ga", 0.4432, 0.3456, 0.1031], ["Ga", 0.5521, 0.607, 0.1688], ["O", 0.4113, 0.5023, 0.4418], ["Ti", 0.861, 0.27, 0.5588], ["N", 0.144, 0.0792, 0.7], ["N", 0.264, 0.5887, 0.8499], ["N", 0.431, 0.7056, 0.5588], ["Ti", 0.9532, 0.9114, 0.9092], ["Ga", 0.3669, 0.0912, 0.1397], ["O", 0.4958, 0.1921, 0.09], ["O", 0.9461, 0.9133, 0.2878], ["Ga", 0.4975, 0.1354, 0.7483], ["Ti", 0.7251, 0.894, 0.0751], ["Ti", 0.6643, 0.1283, 0.268], ["Ti", 0.3381, 0.6376, 0.4161], ["O", 0.1576, 0.251, 0.856], ["Ga", 0.8485, 0.2673, 0.049], ["N", 0.5173, 0.5697, 0.7849], ["O", 0.8869, 0.2404, 0.3777], ["Ti", 0.9202, 0.06, 0.3881], ["Ti", 0.978, 0.8051, 0.4267], ["Ga", 0.719, 0.4264, 0.1898], ["O", 0.6389, 0.8384, 0.2041], ["Ti", 0.208, 0.7809, 0.8852], ["O", 0.1427, 0.9204, 0.1496], ["O", 0.847, 0.437, 0.0763], ["O", 0.6625, 0.6393, 0.0448], ["O", 0.3323, 0.1056, 0.3065], ["N", 0.5554, 0.4424, 0.1946], ["O", 0.0495, 0.0372, 0.9572], ["N", 0.7366, 0.2429, 0.9367], ["N", 0.5672, 0.2974, 0.7353], ["O", 0.9404, 0.4415, 0.4998], ["N", 0.3257, 0.336, 0.2418], ["N", 0.5477, 0.0339, 0.8654], ["O", 0.2366, 0.7242, 0.0514], ["O", 0.7371, 0.3939, 0.5334], ["Ti", 0.003, 0.2936, 0.2799], ["N", 0.4372, 0.78, 0.8493], ["Ti", 0.3909, 0.6762, 0.7351], ["Ti", 0.2237, 0.221, 0.3537], ["Ti", 0.6514, 0.0117, 0.5098], ["O", 0.9634, 0.1376, 0.5475], ["O", 0.3411, 0.1556, 0.7765], ["Ti", 0.197, 0.0805, 0.8563], ["Ti", 0.0004, 0.5047, 0.0709], ["O", 0.9047, 0.9388, 0.501], ["O", 0.7219, 0.1754, 0.5694], ["O", 0.7428, 0.2661, 0.1999], ["O", 0.4469, 0.6418, 0.0536], ["O", 0.3179, 0.3825, 0.7254], ["N", 0.0548, 0.795, 0.8933], ["O", 0.0682, 0.7417, 0.2992], ["O", 0.9883, 0.6543, 0.0941], ["Ga", 0.2818, 0.8349, 0.1706], ["Ga", 0.7233, 0.339, 0.8067], ["O", 0.0278, 0.4577, 0.8937], ["N", 0.9994, 0.2362, 0.1026], ["Ti", 0.0953, 0.0847, 0.1238], ["N", 0.5343, 0.2657, 0.4144], ["Ga", 0.4365, 0.9215, 0.9447], ["O", 0.3462, 0.8093, 0.3204], ["Ga", 0.1321, 0.7024, 0.6163], ["Ga", 0.674, 0.5928, 0.7186], ["Ti", 0.808, 0.5328, 0.4643], ["Ga", 0.1508, 0.294, 0.0154], ["N", 0.1826, 0.4526, 0.0674], ["O", 0.2725, 0.9434, 0.902], ["O", 0.0801, 0.8408, 0.554], ["O", 0.6855, 0.7456, 0.7912], ["Ga", 0.9251, 0.485, 0.7718], ["Ti", 0.6722, 0.908, 0.8102], ["O", 0.8845, 0.8619, 0.0709], ["Ti", 0.5051, 0.8714, 0.2886], ["Ti", 0.0979, 0.4589, 0.5199], ["O", 0.687, 0.0514, 0.1128]]}, "run_times": ["r²SCAN and HSE06 on the channel's crystal in our DFT code (4 atoms): 11 s on 16 vCPUs (Intel Xeon).", "melt, quench and vibrations of the glass with PET-MAD, 6 runs (115 atoms): 1,394 to 2,117 s each on 4 vCPUs (AMD EPYC, Intel Xeon).", "r²SCAN relaxation of the glass in our DFT code, 6 runs (115 atoms): 445 to 1,252 s each on 16 vCPUs (AMD EPYC, Intel Xeon).", "levels of the glass in our DFT code, once with HSE06 and twice with dielectric-dependent PBE0, 6 runs (115 atoms): 505 to 1,079 s each on 16 vCPUs (AMD EPYC, Intel Xeon).", "melt and quench of the insulator on the channel with PET-MAD, 10 runs (299 atoms): 1,449 to 1,948 s each on 16 vCPUs (AMD EPYC).", "r²SCAN relaxation of the stack in our DFT code, 10 runs (389 atoms): 359 to 1,301 s each on 16 vCPUs (AMD EPYC, Intel Xeon)."]}